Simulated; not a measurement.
{"formula": "Cs2Au2SnS4", "space_group": "Fddd", "property": "effective masses", "method": {"name": "r²SCAN+rVV10 without spin–orbit coupling or phonons, as the bare bands' conductivity masses, averaged over each edge's carriers at 300 K", "program": "The DFT code and BoltzTraP2 26.3.1", "known_error": "In our tests against HSE06 with spin–orbit coupling, r²SCAN's mean masses were 8% off for the electrons of 12 semiconductors and 13% off for the holes of nine, which were mostly too light."}, "notes": ["A carrier's mass is the harmonic mean over directions.", "The distance to the next band is the least at one k-point, among the states within 0.1 eV of the edge.", "Spin–orbit coupling on its heavy atoms can change the masses markedly.", "Coordinates of k are in the reciprocal axes of the conventional cell.", "The remaining notes are on the crystal's structure and ground state.", "The gap in r²SCAN+rVV10 is typically 20 to 30% too narrow, by our tests.", "With spin–orbit coupling a gap in r²SCAN+rVV10 is usually too narrow, so it needn't be nearer the real one than the gap without."], "caution": "Some of these results are doubtful; see the notes after them.", "values": {"electron_mass_mₑ": 0.44, "electron_masses_by_direction_mₑ": {"along c": 0.36, "along b": 0.46, "along a": 0.54}, "electron_density_of_states_mass_mₑ": 0.42, "effective_density_of_conduction_states_at_300_K_per_cm3": 6.9e+18, "conduction_bottom_at": "Γ", "distance_to_the_next_conduction_band_eV": 0.62, "hole_mass_mₑ": 2.4, "hole_masses_by_direction_mₑ": {"along c": 2.0, "along a": 2.0, "along b": 4.0}, "hole_density_of_states_mass_mₑ": 6.3, "effective_density_of_valence_states_at_300_K_per_cm3": 4e+20, "valence_top_at": "near k = (0.48, 0, 0)", "distance_to_the_next_valence_band_eV": 0.0}, "structure": {"origin_choice": 2, "cell": {"a": 6.146, "b": 14.191, "c": 24.404}, "sites": [["Cs", "16g", 0.125, 0.125, 0.3075], ["Au", "16g", 0.125, 0.125, 0.5605], ["Sn", "8a", 0.125, 0.125, 0.125], ["S", "32h", 0.0851, 0.2719, 0.4344]], "relaxed_in": "r²SCAN+rVV10", "starting_structure": "a measured one from the Crystallography Open Database"}, "ground_state": {"method": "r²SCAN+rVV10", "program": "dft", "energy_above_hull_meV_per_atom": 0, "magnetic_order": "none"}, "notes_on_the_results": {"notes": ["The valence band comes within 0.02 eV of its top at the zone-boundary point k = (0.5, 0.5, 0.5) too.", "HSE06 puts the valence top near k = (0.58, 0, 0), so the holes' masses may differ from these."]}, "run_times": {"this_property": ["r²SCAN+rVV10 single point with band energies, 5 runs (18 atoms, 20 k-points): from 13 s (bands at 37 k-points) to 51 s (bands at 320 k-points) on 16 vCPUs (AMD EPYC), summing to 3.1 min.", "r²SCAN+rVV10 single point with band energies (18 atoms, 20 k-points, bands at 1 k-point): 17 s on 4 vCPUs (AMD EPYC).", "BoltzTraP2, band interpolation and Boltzmann transport (18 atoms, 9 bands, 374 irreducible k-points): 5 s on 4 vCPUs (AMD EPYC).", "Together these used 51 vCPU-minutes."]}}